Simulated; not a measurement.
{"step": "SiBr3N(CH3)2* → SiBr2N(CH3)2* + Br*", "face": "tetragonal MoSi₂(112)", "about": "Part of a network of reactions for the thermal atomic layer deposition of MoSi2 on itself. The slab was cut from the crystal at rev-vdW-DF2's lattice (a = 3.215, c = 7.867 Å), and is 8.3 Å thick, with its lowest 57% of atoms held and Si outermost. In rev-vdW-DF2 it had the lowest surface energy of 19 endings of 9 low-index faces that aren't polar, each in its smallest cell, at chemical potentials midway between those of the film's equilibria with its two neighbouring solids. In rev-vdW-DF2's tests of this slab with Cl, CO and an adatom, a finer k-mesh than the energies' moved an energy of adsorption by up to 0.02 eV (1.8%), a wider cell (where the site was the same) by 0.03 eV (2.3%), and more held layers by 0.09 eV (7.4%), where the percentages are of those energies' mean size. Its outer atoms shift off their symmetric places, in patterns that lie within 0.02 eV a cell of one another. The film is taken to be this form of the crystal, though it may grow in another, or be amorphous.", "method": "Plane-wave PAW DFT in our DFT code. rev-vdW-DF2 made the structures and vibrations, from starts that learned potentials proposed, and r²SCAN+rVV10, optB88-vdW and RPBE are single points on those structures. optB88-vdW is close kin to rev-vdW-DF2, so their agreement shows little, and RPBE has no dispersion, so it binds large fragments too weakly. A star marks what is adsorbed. Each fragment is alone in its cell on a clean face, where a film that grows is crowded and rough. Energies are electronic, with no zero-point energy unless they say so. The slab is Mo24Si60, with its lowest 48 atoms held, in a cell of 1.24 nm² by 27.5 Å, with a dipole correction. Its k-mesh is 2×2 shifted for structures and 3×3 for energies, which are extrapolated from a Gaussian smearing of 0.2 eV. Each energy had a search for lower electronic states. rev-vdW-DF2's also tested for a magnet, and the other methods have spin only where it found one. Wavenumbers are with the slab held still, so by the reduced mass the stretch of a bond to one of its atoms is too low, by up to about half where that atom is much the lighter. Reactants and products are each at their lowest found, and apart, from runs that aren't among those timed here. For a metal complex that any cycle doses, a whole silane, H2, O2, O3 and N2O, that is only among the forms in which it lands from the gas. Free molecules and solids were relaxed in rev-vdW-DF2 too, in cells and meshes of their own, and each method has one cutoff for them and the slab. Atoms count as bonded within 1.22 times the sum of their covalent radii plus 0.1 Å, and hollows of different stacking aren't told apart.", "search": "The learned potential PET-MAD began 18 scans and 40 guesses with the bonds half made, and refined the lowest, which it also tried at 24 other places. Another learned potential climbed from 32 copies of the lowest tops. DFT tried 4 of the lowest paths, and a lower one may exist. Moves between sites and conformers are taken to be faster than the step. One calculator jumped between all these structures, which is the likely cause of any warning on its trajectory's energy.", "known_errors": ["Against 15 barriers of small molecules on Ru, Rh, Ir and NiAl, derived from measurements (three are those of functionals that match molecular beams, one of them RPBE), the mean absolute error was 0.41 eV (46% of the mean size) in rev-vdW-DF2, 0.50 (55%) in r²SCAN+rVV10, 0.35 (39%) in optB88-vdW and 0.16 (18%) in RPBE. On average rev-vdW-DF2 put the 7 from the gas 0.56 eV (77%) too low, the 5 splittings on the surface 0.29 eV (31%) too low and the 3 recombinations 0.28 eV (22%) too high. In rev-vdW-DF2, 29 differences between them of over 0.2 eV (0.87 on average) were 58% off, and 86% had the right sign. So rev-vdW-DF2 missed our pass mark (0.2 eV and 25%, with differences under 50% off and 85% right in sign). RPBE met it. Trends between faces are barely tested. No measured case had a halogen, a precursor or a large ligand, or was on Mo or a silicide.", "A random 162 steps were searched again on PET-MAD alone, about three times as hard and from another seed. In rev-vdW-DF2 its top was over 0.1 eV lower (about 14% of a typical barrier) in 24, and that much higher in 11. Only 10 of the lower ones were converged saddles that lead to the products, and those were at most 0.5 eV lower.", "As a test of the program alone, VASP made r²SCAN+rVV10 single points on the same structures for 1099 steps of smaller fragments without spin. Its barriers differed from our DFT code's by a mean 0.004 eV (0.6% of their mean size), and by at most 0.03."], "outcome": "The top is a saddle that was converged on DFT's forces, with a negative curvature along its mode. DFT relaxations from its two sides gave the structures before and after it. Those could stop at 0.05 eV/Å, so either may be a shelf and no true minimum.", "top_above_the_reactants_eV": {"rev-vdW-DF2": 0.58, "r²SCAN+rVV10": 0.7, "optB88-vdW": 0.62, "RPBE": 0.68, "range": "0.12 eV, 19% of their mean size (0.12 eV without RPBE)"}, "top_above_the_free_molecule_eV": {"rev-vdW-DF2": -0.44, "r²SCAN+rVV10": -0.39, "optB88-vdW": -0.49, "RPBE": 1.08, "range": "1.57 eV, 262% of their mean size (0.10 eV without RPBE)", "signs": "differ, but only by RPBE's"}, "reaction_energy_eV": {"rev-vdW-DF2": -1.57, "r²SCAN+rVV10": -1.64, "optB88-vdW": -1.48, "RPBE": -1.42, "range": "0.22 eV, 14% of their mean size (0.16 eV without RPBE)", "signs": "agree"}, "rates": {"about": "By transition-state theory, at kT/h over the highest in free energy of the top and the two sides, with no tunnelling, diffusion or count of equivalent paths. Where two fragments meet, a constant is per site, and is to be multiplied by both coverages. The adsorbate's atoms vibrate harmonically on a rigid slab, with imaginary modes and those under 50 cm⁻¹ raised to that, which understates the entropy of what is loosely bound.", "°C": [200, 300, 400], "forward": {"rev-vdW-DF2_zero_point_change_to_the_top_eV": -0.03, "rev-vdW-DF2_prefactor_over_the_top_at_300_°C_per_s": "5.5e+12", "log10_rate_constant_per_s": {"rev-vdW-DF2": [6.8, 7.9, 8.6], "r²SCAN+rVV10": [5.6, 6.9, 7.8], "optB88-vdW": [6.4, 7.5, 8.3], "RPBE": [5.8, 7.1, 7.9], "range": [1.2, 1.0, 0.8], "range_without_RPBE": [1.2, 1.0, 0.8]}}, "backward": {"rev-vdW-DF2_zero_point_change_to_the_top_eV": -0.02, "rev-vdW-DF2_prefactor_over_the_top_at_300_°C_per_s": "6.8e+12", "log10_rate_constant_per_s": {"rev-vdW-DF2": [-9.8, -5.9, -3.1], "r²SCAN+rVV10": [-11.9, -7.5, -4.5], "optB88-vdW": [-9.4, -5.5, -2.7], "RPBE": [-9.3, -5.4, -2.6], "range": [2.6, 2.1, 1.9], "range_without_RPBE": [2.5, 2.0, 1.8]}}, "from_the_gas": {"about": "Of an ideal gas that is trapped at every collision, and then either leaves or takes this step, on 15 sites a nm².", "collisions_per_site_and_s_at_10_Pa": [4600.0, 4200.0, 3800.0], "log10_chance_per_collision": {"rev-vdW-DF2": [-2.0, -2.6, -3.1], "r²SCAN+rVV10": [-2.5, -3.1, -3.4], "optB88-vdW": [-1.5, -2.2, -2.7], "RPBE": [-18.2, -16.0, -14.5], "range": [16.7, 13.8, 11.8], "range_without_RPBE": [1.0, 0.9, 0.7]}}}, "in_rev-vdW-DF2": {"apart": {"SiBr3N(CH3)2*": "N to 1 Si", "Br*": "Br to 1 Si", "SiBr2N(CH3)2*": "N to 1 Si; Si to 1 Mo and 1 Si"}, "along_the_path": {"before": {"eV_against_the_top_on_the_structures_mesh": -0.48, "parting_Si10–Br12_Å": 2.21, "bonded": "no bond to the slab"}, "top": {"eV_against_the_top_on_the_structures_mesh": 0.0, "parting_Si10–Br12_Å": 2.38, "bonded": "N to 1 Si; Br to 1 Si"}, "after": {"eV_against_the_top_on_the_structures_mesh": -1.66, "parting_Si10–Br12_Å": 3.63, "bonded": "N to 1 Si; Si to 1 Mo and 1 Si; Br to 1 Si"}}, "at_the_top": {"bonds_to_the_slab_Å": {"N5–Si(s)": [2.03], "Br12–Si(s)": [2.84]}, "own_bonds_Å": {"C1–N5": 1.5, "N5–C6": 1.5, "N5–Si10": 1.9, "Si10–Br11": 2.28, "Si10–Br12": 2.38, "Si10–Br13": 2.23}, "bader_charge_e": -0.34, "bader_charges_e": {"C1": 0.25, "N5": -1.47, "C6": 0.24, "Si10": 2.14, "Br11": -0.62, "Br12": -0.5, "Br13": -0.63}, "work_function_eV": {"clean": 4.58, "with_it": 4.19}, "largest_move_of_a_slab_atom_Å": 0.1, "wavenumbers_cm-1": "98i 26 36 48 51 62 74 87 106 118 175 214 230 258 269 316 324 365 435 475 523 828 972 1063 1082 1135 1191 1373 1397 1413 1426 1435 1447 2926 2930 3010 3011 3014 3041", "structure_Å": "C1 0.00 0.00 2.73; H2 0.76 -0.77 2.56; H3 -0.93 -0.31 2.23; H4 -0.17 0.14 3.81; N5 0.44 1.29 2.11; C6 -0.56 2.36 2.44; H7 -0.31 3.28 1.90; H8 -1.56 2.01 2.13; H9 -0.56 2.54 3.53; Si10 2.13 1.89 2.73; Br11 1.72 1.92 4.97; Br12 3.13 4.05 2.70; Br13 3.60 0.24 2.47; Si(s) 0.63 1.14 0.09; Si(s) 3.86 4.30 -0.04"}}, "notes": ["SiBr3N(CH3)2* is taken as it lands from the gas, with no full bond from its Si to the slab. A form with one may be much lower, and may be the one in which it lands on another face.", "In RPBE the reactant lies above the free molecule at this structure, so that method's rates here mean little."], "run_times": ["a search for a fragment's poses with the learned potential PET-MAD (97 atoms): 1,020 s on 16 vCPUs (AMD EPYC).", "a search for a step's saddles with the learned potential PET-MAD (97 atoms): 2,254 s on 16 vCPUs (AMD EPYC).", "rev-vdW-DF2 search for a saddle and its ends in our DFT code, with the learned potential PET-MAD choosing the steps, 2 runs (97 atoms): 627 to 1,316 s each on 16 vCPUs (AMD EPYC).", "rev-vdW-DF2 relaxation of a slab in our DFT code (84 atoms): 23 s on 16 vCPUs (AMD EPYC).", "rev-vdW-DF2 single point on a slab in our DFT code, with a search for lower electronic states, 3 runs (84 to 97 atoms): 18 to 313 s each on 16 vCPUs (AMD EPYC).", "r²SCAN+rVV10 single point on a slab in our DFT code, with a search for lower electronic states, 2 runs (84 to 97 atoms): 123 to 262 s each on 16 vCPUs (AMD EPYC).", "optB88-vdW single point on a slab in our DFT code, with a search for lower electronic states, 2 runs (84 to 97 atoms): 34 to 79 s each on 16 vCPUs (AMD EPYC).", "RPBE single point on a slab in our DFT code, with a search for lower electronic states, 2 runs (84 to 97 atoms): 23 to 70 s each on 16 vCPUs (AMD EPYC).", "searches for saddles and their ends with a learned potential, and not DFT (97 atoms): 24 s on one shared H100.", "rev-vdW-DF2 force constants of an adsorbate by finite differences in our DFT code, 3 runs (97 atoms): 392 to 719 s each on 16 vCPUs (AMD EPYC)."]}